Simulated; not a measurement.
{"formula": "Sc5Pd6Zn", "space_group": "Immm", "property": "electric field gradients and quadrupole couplings", "method": {"name": "r²SCAN", "program": "dft", "known_error": "In our tests on 74 crystals, 83 quadrupole couplings of various elements lay typically 10% from the measured ones, and within 25% four times in five, though small ones can be far off."}, "caution": "Some of these results are doubtful; see the notes after them.", "values": {"sites": null}, "structure": {"cell": {"a": 4.6, "b": 6.524, "c": 13.752}, "sites": [["Sc", "2a", 0, 0, 0], ["Sc", "4i", 0, 0, 0.342], ["Sc", "4j", 0.5, 0, 0.1695], ["Pd", "4h", 0, 0.259, 0.5], ["Pd", "8l", 0, 0.2489, 0.1669], ["Zn", "2d", 0.5, 0, 0.5]], "relaxed_in": "r²SCAN", "starting_structure": "a calculated one from the Alexandria database"}, "ground_state": {"method": "r²SCAN", "program": "dft", "energy_above_hull_meV_per_atom": 23, "magnetic_order": "none"}, "notes_on_the_results": {"notes": ["The gradients are for atoms at rest. Vzz is the tensor's principal value of largest size, in 10²¹ V/m², and η its asymmetry. C_Q is the size of eQVzz/h, for ⁴⁵Sc, which has spin 7/2 and Q = −220 mb (Stone, IAEA, INDC(NDS)-0833, 2021). A site's number counts its element's sites in the structure's order. None is given as a value, since a gradient at Sc didn't settle.", "At Sc1, Vzz = −1.68 along a and η = 0.10, so ⁴⁵Sc has C_Q = 8.92 MHz and its highest NQR line at 1.91 MHz.", "At Sc2, Vzz = +0.35 along a and η = 0.35, so ⁴⁵Sc has C_Q = 1.85 MHz and its highest NQR line at 0.391 MHz. A coarser mesh of k-points changes it by 14%.", "The gradient at Sc3 didn't settle, since its Vzz of about +0.10 changes by 0.05 on a coarser mesh of k-points.", "Vzz at other sites: Pd1 +5.04, Pd2 −3.63, Zn −0.43.", "At another element's site that isn't called unsure, a coarser mesh of k-points may change the gradient by up to a quarter, or by 0.04 × 10²¹ V/m² where it is small."]}, "run_times": {"this_property": ["r²SCAN single point with electric field gradients, 2 runs (12 atoms): 13 s (480 k-points) and 21 s (960 k-points) on 16 vCPUs (AMD EPYC)."]}}